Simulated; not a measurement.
{"formula": "Hg(SeH)Br", "space_group": "Cm", "property": "refractive index and optical absorption", "method": {"name": "r²SCAN+rVV10 by independent particles, moved to HSE06's gap, without excitons, local fields, phonons or spin–orbit coupling", "program": "dft", "known_error": "In our tests on 54 crystals with direct gaps over 1.2 eV, it missed the refractive index measured below the gap by 3% on average, while Abbe numbers were about a quarter too high, and absorption near the edge was often only half the measured."}, "notes": ["Local fields would lower the index and the absorption most for light polarised perpendicular to its chains. If p, d or f levels of Hg form a band edge, spin–orbit coupling mixes them, which can shrink the spread between polarisations.", "The onsets share the error of HSE06's gap. In our tests on 150 semiconductors to which it gave 1 to 4 eV, HSE06 missed the measured gap by 0.3 eV on average, and was up to about 1 eV too narrow in ionic ones.", "The remaining notes are on the crystal's structure and ground state.", "The gap in r²SCAN+rVV10 is typically 20 to 30% too narrow, by our tests."], "caution": "Some of these results are doubtful; see the notes after them.", "values": {"refractive_index_at_long_wavelengths": 2.32, "electronic_permittivity": 5.39, "refractive_index_at_589_nm": 2.64, "refractive_index_at_589_nm_by_polarisation": {"at 23° from c": 2.17, "at 57° from a": 2.66, "along b": 3.03}, "birefringence_at_long_wavelengths": 0.368, "birefringence_at_589_nm": 0.859, "abbe_number": null, "onset_of_direct_absorption_at_1_per_μm_eV": 2.17, "onset_above_band_gap_eV": 0.06, "onset_of_direct_absorption_at_10_per_μm_eV": 2.68, "direct_absorption_at_589_nm_per_μm": 0, "efficiency_of_an_ideal_solar_cell_0.5_μm_thick_by_direct_absorption_percent": 18.4}, "structure": {"cell": {"a": 7.767, "b": 4.181, "c": 7.368, "beta": 123.69}, "sites": [["Hg", "2a", 0, 0, 0], ["H", "2a", 0.3022, 0, 0.607], ["Se", "2a", 0.2733, 0, 0.7905], ["Br", "2a", 0.3781, 0, 0.3236]], "relaxed_in": "r²SCAN+rVV10", "starting_structure": "a calculated one from the Alexandria database"}, "ground_state": {"method": "r²SCAN+rVV10", "program": "dft", "energy_above_hull_meV_per_atom": 72, "magnetic_order": "none"}, "notes_on_the_results": {"notes": ["Every transition is moved up by 0.61 eV, which makes the least direct gap 2.16 eV, as in HSE06. The band gap in HSE06 is 2.10 eV, and without phonons nothing is absorbed between the two.", "The transition across r²SCAN+rVV10's least direct gap, at Γ, is allowed: its Kane energy 2|p|²/m is 2.99 eV, as a mean over polarisations.", "Some polarisation reaches 1 per μm at 2.16 eV, and at 3.17 eV all of them do, a spread of 1.02 eV. The first polarisation lies along b and the last at 15° from c, 90° apart.", "Up to 9 eV, the mean ε₂, smoothed by 0.1 eV, has 5 peaks, of which the lowest in energy and the most prominent are 4.8 at 4.0 eV, 4.7 at 5.1 eV, 4.9 at 6.2 eV and 5.5 at 8.6 eV.", "The mean index rises by 0.2562 from 656 to 486 nm, for an Abbe number of 6.4, which doesn't count, since the crystal absorbs at or near those wavelengths.", "Sunlight (AM1.5G) offers 12.4 mA/cm² above the band gap of 2.10 eV, of which a film 500 nm thick on a mirror, with no reflection at its front, absorbs 11.1 by direct transitions. With only the radiative loss of a perfect absorber with that gap, a film's efficiency would be 18.4%.", "Spin–orbit coupling, which is left out, narrows the least direct gap by 0.05 eV, and may move the onsets by as much."]}, "run_times": {"this_property": ["HSE06 single point with band energies (4 atoms, 189 k-points, bands at 3 k-points): 16 s on 16 vCPUs (Intel Xeon).", "r²SCAN+rVV10 single point with independent-particle optics (4 atoms, 192 k-points, 41 bands, k·p interpolation between the k-points): 32 s on 4 vCPUs (Intel Xeon).", "r²SCAN+rVV10 single point with independent-particle optics (4 atoms, 192 k-points, 1 k-point for the optics, 8 empty bands): 24 s on 4 vCPUs (Intel Xeon).", "Together these used 8.0 vCPU-minutes."]}}